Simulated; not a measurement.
{"formula": "AgSeS2O8", "space_group": "C2/m", "property": "dielectric response", "method": {"name": "r²SCAN+rVV10 finite displacements for the vibrations and the Born charges, by forces and Berry phases, and HSE06 perturbation theory for the electronic permittivity, at 0 K, in its magnetic order and averaged over that order's domains", "program": "dft", "known_error": "In our tests of this method on magnetic insulators in which HSE06 gave a value, most of them with a U, the electronic permittivity was typically 5% from the measured one (12 crystals, whose mean errors reached 10%), and the static one typically 7% (15, many measured at room temperature, whose mean errors reached 21%)."}, "notes": ["Perturbation theory here doesn't take r²SCAN with spin, so the electronic permittivity is HSE06's, on the same structure.", "The indices and the reflectance, at normal incidence, hold well below the gap and above the vibrations, and the polarisability is by Clausius and Mossotti's relation. A single permittivity is a mean over directions, and the single index and the reflectance follow from the mean electronic permittivity. The principal indices are listed lowest first, and the birefringence is their spread.", "Tensors have x along a and y in the plane of a and b, and a Born tensor is that of the atom at its site's listed position, with a row for each direction of the field. An element's sites are numbered in the structure's order.", "The listed frequencies are harmonic, at Γ and transverse, with each degenerate set given once, and a negative one is imaginary. Stability away from Γ wasn't calculated.", "The remaining notes are on the crystal's structure and ground state.", "Where the moments lie on non-metals, the gap in r²SCAN+rVV10 can be far narrower than a hybrid functional's.", "r²SCAN+rVV10 can choose the wrong magnetic order, or give one to a crystal that really has none."], "caution": "Some of these results are doubtful; see the notes after them.", "values": {"static_permittivity": null, "electronic_permittivity": 3.56, "ionic_permittivity": null, "refractive_index": 1.89, "principal_refractive_indices": [1.749, 1.912, 1.989], "birefringence": 0.24, "reflectance_below_the_gap": 0.094, "electronic_polarisability_Å3_per_formula_unit": 17.7, "static_permittivity_tensor": null, "electronic_permittivity_tensor": [[3.08, 0, 0.1], [0, 3.96, 0], [0.1, 0, 3.64]], "born_charges_e": [{"site": "Ag", "mean": 1.42, "tensor": [[1.46, 0, -0.06], [0, 1.06, 0], [0.1, 0, 1.76]]}, {"site": "Se", "mean": 4.29, "tensor": [[2.12, 0, 0.66], [0, 6.03, 0], [-0.32, 0, 4.71]]}, {"site": "S", "mean": 4.39, "tensor": [[3.81, 0, -0.59], [0, 6.2, 0], [1.35, 0, 3.16]]}, {"site": "O1", "mean": -1.53, "tensor": [[-1.23, 0, -0.39], [0, -1.36, 0], [-0.81, 0, -2.01]]}, {"site": "O2", "mean": -1.4, "tensor": [[-1.96, 0, 1.16], [0, -1.04, 0], [0.35, 0, -1.2]]}, {"site": "O3", "mean": -2.16, "tensor": [[-1.2, -1.0, -0.24], [-1.12, -3.68, -1.36], [-0.39, -1.16, -1.59]]}], "infrared_active_frequencies_cm-1": [-180, 53, 58, 101, 102, 116, 160, 164, 253, 403, 423, 548, 569, 612, 752, 822, 1126, 1281], "permittivity_that_each_adds": null, "other_optical_frequencies_cm-1": [51, 111, 128, 162, 240, 245, 394, 460, 557, 566, 621, 811, 890, 1145, 1326], "highest_polar_longitudinal_frequency_cm-1": 1333}, "structure": {"cell": {"a": 8.766, "b": 5.104, "c": 7.324, "beta": 100.25}, "sites": [["Ag", "2a", 0, 0, 0], ["Se", "2c", 0, 0, 0.5], ["S", "4i", 0.3748, 0, 0.263], ["O", "4i", 0.2907, 0, 0.0751], ["O", "4i", 0.2886, 0, 0.4125], ["O", "8j", 0.0148, 0.2608, 0.7162]], "relaxed_in": "r²SCAN+rVV10", "starting_structure": "a calculated one from the Alexandria database"}, "ground_state": {"method": "r²SCAN+rVV10", "program": "dft", "energy_above_hull_meV_per_atom": 111, "magnetic_order": "antiferromagnetic"}, "notes_on_the_results": {"notes": ["The static permittivity is too unsure to count as a result. A vibration at Γ is imaginary, at 180i cm⁻¹, so in r²SCAN+rVV10 the crystal would distort, unless zero-point motion or heat holds it. The ions' response holds only at a minimum. Moving the atoms along the vibration at 180i cm⁻¹ would lower the space group to C2. From the electrons and the real vibrations alone, the static permittivity would be 13.0 along b, and from 6.30 to 13.5 in the plane of a and c, with a mean of 11.0. That leaves out a polar vibration that came out imaginary or at zero, so a real crystal's value may be far higher for a field along that vibration's dipole.", "The lowest optical vibration's kinetic energy is 73% O and 27% Se, and the highest one's 54% O and 46% S.", "By site, the lowest vibration's kinetic energy is 41% O3, 29% O1 and 27% Se.", "Where the gap without exact exchange is narrow or closed, as it is here, HSE06's electronic permittivity can be far off.", "The structure's symmetry forbids piezoelectricity.", "For comparison, the crystal was relaxed again and calculated wholly in PBEsol, without dispersion forces. Its volume there is 7.9% larger. Its gap on the k-mesh is then 0.27 eV. That gives a mean electronic permittivity of 7.24 and no firm static one, with the lowest vibration at 131i cm⁻¹. That relaxation, and any run in PBEsol with phonons or Berry phases, count in this record's times, but not in its values.", "The remaining notes are on the crystal's structure and ground state.", "The crystal's relaxation moved far from the starting structure.", "The crystal's strongest bonds, judged by their lengths, formed layers before its relaxation, and now form a three-dimensional network."]}, "run_times": {"this_property": ["r²SCAN+rVV10 finite-difference Γ-point phonons with their ground state (24 atoms, 120 k-points, spin-polarised): 23 min on 16 vCPUs (Intel Xeon).", "r²SCAN+rVV10 single point with Berry-phase polarisation, 37 runs (24 atoms, 200 k-points, spin-polarised): 34 s to 2.2 min each on 16 vCPUs, summing to 57 min.", "HSE06 single point (24 atoms, 32 k-points, spin-polarised): 74 s on 16 vCPUs (Intel Xeon).", "HSE06 DFPT permittivity and Born charges with their ground state (24 atoms, 32 k-points, further k-points of its own for the field's response, spin-polarised): 18 min on 32 vCPUs (Intel Xeon).", "PBEsol single point, 2 runs (24 atoms, spin-polarised): 14 s (36 k-points) and 34 s (128 k-points) on 16 vCPUs (Intel Xeon).", "PBEsol relaxation, 3 runs (24 atoms, spin-polarised): from 16 s (64 k-points, 5 steps) to 63 s (64 k-points, 13 steps) on 16 vCPUs (Intel Xeon), summing to 98 s.", "PBEsol single point with band energies, 2 runs (24 atoms, 112 k-points, spin-polarised): 42 s (bands at 30 k-points) and 76 s (bands at 225 k-points) on 16 vCPUs (Intel Xeon).", "PBEsol DFPT Γ-point phonons, permittivity and Born charges with their ground state (24 atoms, 112 k-points, further k-points of its own for the field's response, spin-polarised): 7.1 min on 16 vCPUs (Intel Xeon).", "Together these used 35 vCPU-hours."]}}